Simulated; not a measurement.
{"formula": "Ca2Rh2Sn3", "space_group": "C2/m", "property": "orbital make-up of the electronic states", "method": {"name": "r²SCAN, with Löwdin's projections of the states", "program": "our DFT code", "known_error": "In our tests on 61 crystals, our DFT code and VASP agreed within 0.05 eV on a centre and 1 point on a share nine times in ten, but another choice of orbitals often changes a share by 10 to 60% of itself, and typically moves a centre by 0.1 eV, or by 0.3 for an early metal's d and 0.7 for a metal's p."}, "notes": ["Our DFT code projects the states on free atoms' orbitals, made orthogonal by Löwdin's method, and our own script averages over energy, so counts and shares are approximate.", "A shell's centre is the mean energy of the middle 80% of its filled states, over all its element's atoms, and its marks are the means around their 10% and 90% points. Its count includes its share of the bonds, so a formally empty shell has one too.", "Energies are from the Fermi level, and states are counted down to −12 eV, or −17 for Sn 5s and Sn 5p. A shell may have gaps between its marks, so its centre is a mean and needn't be a level. Weight in a distant band can pull a mark far out, and the centre too.", "Densities of states are of both spins, and are converged to about 5%, except beside narrow peaks and in dips. Those at the Fermi level are averaged over about 0.1 eV, so beside a steep edge they take in its tail.", "The rest of the states lies in shells that aren't named, such as most elements' outer s, or in no orbital, as between the atoms. Most metals' empty p shells aren't projected on, so their neighbours' counts and shares take in part of that weight.", "The empty d shell of Ca is projected on for the shares, and not for the counts.", "The d shell of Ca is wide enough to take in part of the neighbours' states, so its weight at the Fermi level can be too high.", "These states are calculated without spin–orbit coupling, which would split Sn 5p."], "structure": {"cell": {"a": 10.709, "b": 4.316, "c": 7.527, "beta": 115.56}, "sites": [["Ca", "4i", 0.3516, 0, 0.2146], ["Rh", "4i", 0.3745, 0, 0.7874], ["Sn", "2a", 0, 0, 0], ["Sn", "4i", 0.134, 0, 0.4533]], "relaxed_in": "r²SCAN", "starting_structure": "a calculated one from the Alexandria database"}, "values": {"filled_shells": {"Rh 4d": {"electrons_per_atom": 8.6, "centre_eV": -2.46, "lower_mark_eV": -4.1, "upper_mark_eV": -1.2}, "Sn 5s": {"electrons_per_atom": 1.5, "centre_eV": -7.83, "lower_mark_eV": -9.9, "upper_mark_eV": -3.0}, "Sn 5p": {"electrons_per_atom": 3.0, "centre_eV": -3.19, "lower_mark_eV": -6.5, "upper_mark_eV": -0.8}}, "states_at_the_fermi_level_per_eV_per_atom": 0.45, "mean_states_per_eV_per_atom_in_ranges_from_the_fermi_level": {"−1.5 to 0 eV": 0.49, "−0.3 to 0 eV": 0.37, "0 to 0.3 eV": 0.5, "0 to 1.5 eV": 0.48}, "shares_at_the_fermi_level_percent": {"Sn 5p": 35, "Rh 4d": 33, "Ca 3d": 19, "Sn 5s": 5, "the rest": 8}, "states_at_the_fermi_level_per_eV_per_atom_of_its_element": {"Ca 3d": 0.29, "Rh 4d": 0.52, "Sn 5s": 0.049, "Sn 5p": 0.36}}, "ground_state": {"method": "r²SCAN", "program": "our DFT code", "energy_above_hull_meV_per_atom": 44, "magnetic_order": "none"}, "notes_on_the_results": {"notes": ["Within 1.5 eV of the Fermi level the density of states, per eV and atom and averaged over about 0.1 eV, is highest (0.84) at the lower end of that range. Within 1.5 eV of the Fermi level it is lowest (0.33) at −0.30 eV."]}, "run_times": {"this_property": ["Our DFT code, r²SCAN single point with density of states, 2 runs (7 atoms, 10×10×10 k-mesh, 18×18×18 k-mesh for the density of states): 54 to 75 s each on 16 vCPUs (AMD EPYC).", "Of these, the runs added for the analysis of the shells (methods run: r²SCAN) used 20 vCPU-minutes.", "Of these, the runs added for the analysis of the Fermi level (methods run: r²SCAN) used 14 vCPU-minutes.", "A calculation may also rest on runs that weren't added for it."]}}